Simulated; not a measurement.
{"material": "amorphous In₀.₆Ti₀.₄O₁.₇ on GaN", "family": "amorphous insulators on GaN and silicon carbide", "design": {"channel": "GaN", "host": "In", "guest": "Ti", "share": 0.4, "nitrogen": 0}, "what": "one periodic stack of amorphous In₀.₆Ti₀.₄O₁.₇ and GaN(0001), with two interfaces", "formula": "Ga120In26Ti17H18N120O82", "method": "Quenched from the melt with the learned potential PET-MAD, and partly relaxed in r²SCAN with the channel's inner planes held. The barriers use this stack's line-up, HSE06 edges for the channel, and dielectric-dependent PBE0 edges for the vibrating glass. The channel is two mirrored halves, whose backs are capped with hydrogen and face each other across a gap.", "check_against_measurements": {"summary": "Barriers for holes were compared with 18 photoemission values from three groups, mostly of simple oxides on GaN. A change of insulator within one group's values was 0.63 eV off, against 1.03 eV for predicting no change, but among the metal oxides alone it was hardly better than predicting no change. Barriers for electrons failed the same check (1.6 eV off, no better than no change), and oxynitrides, the interface's own dipole and the other properties are unchecked.", "properties": {"barrier for holes": {"bar": "missed, with an error in a change of 0.63 eV, where 0.5 was allowed and predicting no change gives 1.03", "least_change_taken_as_resolved": "0.65 eV"}}, "failed": {"barrier for electrons": "an error in a change of 1.63 eV, against a bar of 0.50 and 1.60 for predicting no change"}}, "known_limit": "Against 12 measured cases on GaN and SiC, ten of this method's conduction edges were within about 0.8 eV, as often high as low. MgO's was about 3 eV too low, and that of an oxide of Al and Ti 1.5 eV too high. So a change in the barrier for electrons between insulators was no better than predicting none.", "caveats": ["By our own rule, a cell is partly crystallised if its cations' strongest Bragg peak is over half a perfect crystal's. Glassy ones have 0.15 to 0.4 of it, and some lie between.", "The hybrid's gaps of these glasses can miss those of real films by about 2 eV either way. Silica's is 9.9 eV against a measured 8.9 (Afanas'ev and Stesmans, 2000), and MgO's barriers on GaN are 2.3 eV for holes and 0.1 for electrons, against a measured 1.2 and 2.8 (Supardan and colleagues, 2019)."], "quench_ps": 13.8, "partly_crystallised": false, "strongest_bragg_peak_of_the_cations": 0.246, "barriers_ev": {"electrons": 0.013, "holes": 0.919}, "r2scan_gap_at_one_k_point_ev": 2.309, "largest_force_left_ev_angstrom": 0.362, "structure_from_learned_potential": {"lattice_angstrom": [[9.567, 5.524, 0.0], [-9.567, 5.524, 0.0], [0.0, 0.0, 47.118]], "sites_fractional": [["Ga", 0.0007, 0.5041, 0.5962], ["Ga", 0.1689, 0.8349, 0.5967], ["Ga", 0.0027, 0.0059, 0.5947], ["Ga", 0.1677, 0.3378, 0.5956], ["Ga", 0.3348, 0.667, 0.5972], ["Ga", 0.332, 0.1706, 0.594], ["Ga", 0.4992, 0.5012, 0.5956], ["Ga", 0.67, 0.8343, 0.5948], ["Ga", 0.4998, 0.0004, 0.5941], ["Ga", 0.6653, 0.3331, 0.5943], ["Ga", 0.8338, 0.6639, 0.5947], ["Ga", 0.8375, 0.1723, 0.5948], ["N", 0.1687, 0.6687, 0.5827], ["N", 0.3331, 0.0017, 0.5817], ["N", 0.1661, 0.1713, 0.5809], ["N", 0.3334, 0.5024, 0.5816], ["N", 0.5012, 0.8326, 0.5823], ["N", 0.5006, 0.3361, 0.5815], ["N", 0.6689, 0.6673, 0.5819], ["N", 0.8346, 0.0034, 0.5813], ["N", 0.6673, 0.1676, 0.5815], ["N", 0.8342, 0.4998, 0.5813], ["N", 0.0012, 0.8346, 0.5828], ["N", 0.0018, 0.3391, 0.5819], ["Ga", 0.1672, 0.6669, 0.5411], ["Ga", 0.3329, 0.9998, 0.5404], ["Ga", 0.1664, 0.1676, 0.5401], ["Ga", 0.3331, 0.5004, 0.5406], ["Ga", 0.4997, 0.8324, 0.5407], ["Ga", 0.5001, 0.334, 0.5403], ["Ga", 0.6668, 0.6665, 0.5405], ["Ga", 0.8335, 0.0005, 0.5403], ["Ga", 0.6669, 0.1668, 0.5402], ["Ga", 0.834, 0.5, 0.5402], ["Ga", 0.0006, 0.8336, 0.5409], ["Ga", 0.0006, 0.3345, 0.5406], ["N", 0.0, 0.5, 0.5268], ["N", 0.1667, 0.8333, 0.5268], ["N", 0.0, 0.0, 0.5268], ["N", 0.1667, 0.3333, 0.5268], ["N", 0.3333, 0.6667, 0.5268], ["N", 0.3333, 0.1667, 0.5268], ["N", 0.5, 0.5, 0.5268], ["N", 0.6667, 0.8333, 0.5268], ["N", 0.5, 0.0, 0.5268], ["N", 0.6667, 0.3333, 0.5268], ["N", 0.8333, 0.6667, 0.5268], ["N", 0.8333, 0.1667, 0.5268], ["Ga", 0.0, 0.5, 0.4852], ["Ga", 0.1667, 0.8333, 0.4852], ["Ga", 0.0, 0.0, 0.4852], ["Ga", 0.1667, 0.3333, 0.4852], ["Ga", 0.3333, 0.6667, 0.4852], ["Ga", 0.3333, 0.1667, 0.4852], ["Ga", 0.5, 0.5, 0.4852], ["Ga", 0.6667, 0.8333, 0.4852], ["Ga", 0.5, 0.0, 0.4852], ["Ga", 0.6667, 0.3333, 0.4852], ["Ga", 0.8333, 0.6667, 0.4852], ["Ga", 0.8333, 0.1667, 0.4852], ["N", 0.1667, 0.6667, 0.4716], ["N", 0.3333, 1.0, 0.4716], ["N", 0.1667, 0.1667, 0.4716], ["N", 0.3333, 0.5, 0.4716], ["N", 0.5, 0.8333, 0.4716], ["N", 0.5, 0.3333, 0.4716], ["N", 0.6667, 0.6667, 0.4716], ["N", 0.8333, 1.0, 0.4716], ["N", 0.6667, 0.1667, 0.4716], ["N", 0.8333, 0.5, 0.4716], ["N", 0.0, 0.8333, 0.4716], ["N", 1.0, 0.3333, 0.4716], ["Ga", 0.1667, 0.6667, 0.4301], ["Ga", 0.3333, 1.0, 0.4301], ["Ga", 0.1667, 0.1667, 0.4301], ["Ga", 0.3333, 0.5, 0.4301], ["Ga", 0.5, 0.8333, 0.4301], ["Ga", 0.5, 0.3333, 0.4301], ["Ga", 0.6667, 0.6667, 0.4301], ["Ga", 0.8333, 1.0, 0.4301], ["Ga", 0.6667, 0.1667, 0.4301], ["Ga", 0.8333, 0.5, 0.4301], ["Ga", 0.0, 0.8333, 0.4301], ["Ga", 1.0, 0.3333, 0.4301], ["N", 0.0, 0.5, 0.4165], ["N", 0.1667, 0.8333, 0.4165], ["N", 0.0, 0.0, 0.4165], ["N", 0.1667, 0.3333, 0.4165], ["N", 0.3333, 0.6667, 0.4165], ["N", 0.3333, 0.1667, 0.4165], ["N", 0.5, 0.5, 0.4165], ["N", 0.6667, 0.8333, 0.4165], ["N", 0.5, 0.0, 0.4165], ["N", 0.6667, 0.3333, 0.4165], ["N", 0.8333, 0.6667, 0.4165], ["N", 0.8333, 0.1667, 0.4165], ["Ga", 0.0, 0.5, 0.375], ["Ga", 0.1667, 0.8333, 0.375], ["Ga", 0.0, 0.0, 0.375], ["Ga", 0.1667, 0.3333, 0.375], ["Ga", 0.3333, 0.6667, 0.375], ["Ga", 0.3333, 0.1667, 0.375], ["Ga", 0.5, 0.5, 0.375], ["Ga", 0.6667, 0.8333, 0.375], ["Ga", 0.5, 0.0, 0.375], ["Ga", 0.6667, 0.3333, 0.375], ["Ga", 0.8333, 0.6667, 0.375], ["Ga", 0.8333, 0.1667, 0.375], ["N", 0.1667, 0.6667, 0.3614], ["N", 0.3333, 1.0, 0.3614], ["N", 0.1667, 0.1667, 0.3614], ["N", 0.3333, 0.5, 0.3614], ["N", 0.5, 0.8333, 0.3614], ["N", 0.5, 0.3333, 0.3614], ["N", 0.6667, 0.6667, 0.3614], ["N", 0.8333, 1.0, 0.3614], ["N", 0.6667, 0.1667, 0.3614], ["N", 0.8333, 0.5, 0.3614], ["N", 0.0, 0.8333, 0.3614], ["N", 1.0, 0.3333, 0.3614], ["H", 0.3333, 1.0, 0.3398], ["H", 0.1667, 0.1667, 0.3398], ["H", 0.3333, 0.5, 0.3398], ["H", 0.5, 0.8333, 0.3398], ["H", 0.6667, 0.6667, 0.3398], ["H", 0.6667, 0.1667, 0.3398], ["H", 0.8333, 0.5, 0.3398], ["H", 0.0, 0.8333, 0.3398], ["H", 1.0, 0.3333, 0.3398], ["Ga", 0.9971, 0.5009, 0.0], ["Ga", 0.1677, 0.8355, 0.0014], ["Ga", 0.999, 0.0018, 0.9989], ["Ga", 0.1639, 0.3369, 0.9984], ["Ga", 0.3354, 0.6685, 0.0003], ["Ga", 0.3344, 0.1665, 0.0008], ["Ga", 0.5017, 0.5032, 0.0018], ["Ga", 0.6671, 0.8353, 0.0015], ["Ga", 0.5017, 0.0048, 0.0], ["Ga", 0.6633, 0.3374, 0.9979], ["Ga", 0.8339, 0.6702, 0.0008], ["Ga", 0.8309, 0.1679, 0.9992], ["N", 0.1666, 0.6659, 0.0136], ["N", 0.3333, 0.9999, 0.0145], ["N", 0.1663, 0.1699, 0.0126], ["N", 0.3315, 0.5001, 0.0134], ["N", 0.5006, 0.8375, 0.014], ["N", 0.4987, 0.335, 0.0141], ["N", 0.6695, 0.6704, 0.0149], ["N", 0.8338, 0.003, 0.0136], ["N", 0.6668, 0.1726, 0.013], ["N", 0.8304, 0.5003, 0.0133], ["N", 0.0014, 0.8377, 0.0138], ["N", 0.9981, 0.3352, 0.0131], ["Ga", 0.1667, 0.6662, 0.055], ["Ga", 0.3336, 0.0, 0.0554], ["Ga", 0.1666, 0.1672, 0.0543], ["Ga", 0.3326, 0.4995, 0.0549], ["Ga", 0.5001, 0.8342, 0.0551], ["Ga", 0.5004, 0.3334, 0.0551], ["Ga", 0.6675, 0.6673, 0.0557], ["Ga", 0.834, 0.0008, 0.0549], ["Ga", 0.667, 0.168, 0.0545], ["Ga", 0.8324, 0.4993, 0.0547], ["Ga", 0.0002, 0.8344, 0.0551], ["Ga", 0.9999, 0.3334, 0.0546], ["N", 0.0, 0.5, 0.0687], ["N", 0.1667, 0.8333, 0.0687], ["N", 0.0, 0.0, 0.0687], ["N", 0.1667, 0.3333, 0.0687], ["N", 0.3333, 0.6667, 0.0687], ["N", 0.3333, 0.1667, 0.0687], ["N", 0.5, 0.5, 0.0687], ["N", 0.6667, 0.8333, 0.0687], ["N", 0.5, 0.0, 0.0687], ["N", 0.6667, 0.3333, 0.0687], ["N", 0.8333, 0.6667, 0.0687], ["N", 0.8333, 0.1667, 0.0687], ["Ga", 0.0, 0.5, 0.1102], ["Ga", 0.1667, 0.8333, 0.1102], ["Ga", 0.0, 0.0, 0.1102], ["Ga", 0.1667, 0.3333, 0.1102], ["Ga", 0.3333, 0.6667, 0.1102], ["Ga", 0.3333, 0.1667, 0.1102], ["Ga", 0.5, 0.5, 0.1102], ["Ga", 0.6667, 0.8333, 0.1102], ["Ga", 0.5, 0.0, 0.1102], ["Ga", 0.6667, 0.3333, 0.1102], ["Ga", 0.8333, 0.6667, 0.1102], ["Ga", 0.8333, 0.1667, 0.1102], ["N", 0.1667, 0.6667, 0.1238], ["N", 0.3333, 1.0, 0.1238], ["N", 0.1667, 0.1667, 0.1238], ["N", 0.3333, 0.5, 0.1238], ["N", 0.5, 0.8333, 0.1238], ["N", 0.5, 0.3333, 0.1238], ["N", 0.6667, 0.6667, 0.1238], ["N", 0.8333, 1.0, 0.1238], ["N", 0.6667, 0.1667, 0.1238], ["N", 0.8333, 0.5, 0.1238], ["N", 0.0, 0.8333, 0.1238], ["N", 1.0, 0.3333, 0.1238], ["Ga", 0.1667, 0.6667, 0.1654], ["Ga", 0.3333, 1.0, 0.1654], ["Ga", 0.1667, 0.1667, 0.1654], ["Ga", 0.3333, 0.5, 0.1654], ["Ga", 0.5, 0.8333, 0.1654], ["Ga", 0.5, 0.3333, 0.1654], ["Ga", 0.6667, 0.6667, 0.1654], ["Ga", 0.8333, 1.0, 0.1654], ["Ga", 0.6667, 0.1667, 0.1654], ["Ga", 0.8333, 0.5, 0.1654], ["Ga", 0.0, 0.8333, 0.1654], ["Ga", 1.0, 0.3333, 0.1654], ["N", 0.0, 0.5, 0.1789], ["N", 0.1667, 0.8333, 0.1789], ["N", 0.0, 0.0, 0.1789], ["N", 0.1667, 0.3333, 0.1789], ["N", 0.3333, 0.6667, 0.1789], ["N", 0.3333, 0.1667, 0.1789], ["N", 0.5, 0.5, 0.1789], ["N", 0.6667, 0.8333, 0.1789], ["N", 0.5, 0.0, 0.1789], ["N", 0.6667, 0.3333, 0.1789], ["N", 0.8333, 0.6667, 0.1789], ["N", 0.8333, 0.1667, 0.1789], ["Ga", 0.0, 0.5, 0.2205], ["Ga", 0.1667, 0.8333, 0.2205], ["Ga", 0.0, 0.0, 0.2205], ["Ga", 0.1667, 0.3333, 0.2205], ["Ga", 0.3333, 0.6667, 0.2205], ["Ga", 0.3333, 0.1667, 0.2205], ["Ga", 0.5, 0.5, 0.2205], ["Ga", 0.6667, 0.8333, 0.2205], ["Ga", 0.5, 0.0, 0.2205], ["Ga", 0.6667, 0.3333, 0.2205], ["Ga", 0.8333, 0.6667, 0.2205], ["Ga", 0.8333, 0.1667, 0.2205], ["N", 0.1667, 0.6667, 0.2341], ["N", 0.3333, 1.0, 0.2341], ["N", 0.1667, 0.1667, 0.2341], ["N", 0.3333, 0.5, 0.2341], ["N", 0.5, 0.8333, 0.2341], ["N", 0.5, 0.3333, 0.2341], ["N", 0.6667, 0.6667, 0.2341], ["N", 0.8333, 1.0, 0.2341], ["N", 0.6667, 0.1667, 0.2341], ["N", 0.8333, 0.5, 0.2341], ["N", 0.0, 0.8333, 0.2341], ["N", 1.0, 0.3333, 0.2341], ["H", 0.3333, 1.0, 0.2557], ["H", 0.1667, 0.1667, 0.2557], ["H", 0.3333, 0.5, 0.2557], ["H", 0.5, 0.8333, 0.2557], ["H", 0.6667, 0.6667, 0.2557], ["H", 0.6667, 0.1667, 0.2557], ["H", 0.8333, 0.5, 0.2557], ["H", 0.0, 0.8333, 0.2557], ["H", 1.0, 0.3333, 0.2557], ["O", 0.189, 0.8369, 0.6359], ["O", 0.8453, 0.8467, 0.695], ["O", 0.4562, 0.3091, 0.9188], ["O", 0.4776, 0.73, 0.783], ["O", 0.6906, 0.3515, 0.7853], ["Ti", 0.1562, 0.1004, 0.754], ["O", 0.0473, 0.3552, 0.7968], ["In", 0.5038, 0.0674, 0.8741], ["O", 0.5383, 0.9875, 0.7508], ["O", 0.6979, 0.0453, 0.6937], ["O", 0.7205, 0.731, 0.848], ["O", 0.6289, 0.2151, 0.907], ["In", 0.3389, 0.715, 0.8281], ["Ti", 0.5174, 0.6959, 0.9406], ["O", 0.3369, 0.3655, 0.6822], ["O", 0.9863, 0.5039, 0.96], ["O", 0.4104, 0.1063, 0.7865], ["In", 0.4838, 0.3319, 0.7083], ["O", 0.1732, 0.6511, 0.7981], ["O", 0.7835, 0.6017, 0.742], ["O", 0.5017, 0.9999, 0.6334], ["O", 0.5017, 0.8207, 0.9155], ["Ti", 0.7447, 0.5302, 0.7786], ["O", 0.6278, 0.341, 0.9591], ["O", 0.9332, 0.1652, 0.9089], ["O", 0.147, 0.9385, 0.741], ["O", 0.3643, 0.1198, 0.8563], ["O", 0.1468, 0.3324, 0.9588], ["O", 0.6857, 0.2326, 0.8507], ["O", 0.3653, 0.6824, 0.9615], ["In", 0.667, 0.6778, 0.7139], ["In", 0.2736, 0.056, 0.8188], ["In", 0.7396, 0.3967, 0.879], ["O", 0.9741, 0.9377, 0.858], ["In", 0.8792, 0.5219, 0.7165], ["O", 0.9903, 0.5123, 0.6361], ["O", 0.2851, 0.2469, 0.7341], ["In", 0.169, 0.1807, 0.6582], ["Ti", 0.5765, 0.1681, 0.7715], ["O", 0.0043, 0.1047, 0.7453], ["Ti", 0.0369, 0.6742, 0.826], ["O", 0.1678, 0.1375, 0.7946], ["In", 0.9942, 0.3418, 0.66], ["O", 0.8247, 0.1635, 0.9603], ["In", 0.0263, 0.1353, 0.8741], ["O", 0.7345, 0.9834, 0.854], ["In", 0.8596, 0.8316, 0.6526], ["O", 0.5651, 0.4166, 0.8596], ["O", 0.7668, 0.9081, 0.7976], ["Ti", 0.4332, 0.5514, 0.77], ["In", 0.3477, 0.0255, 0.6546], ["O", 0.9675, 0.152, 0.8314], ["Ti", 0.389, 0.5451, 0.6601], ["O", 0.8554, 0.394, 0.6822], ["In", 0.5461, 0.5462, 0.8323], ["Ti", 0.1535, 0.8806, 0.705], ["O", 0.0326, 0.6974, 0.6928], ["In", 0.6725, 0.008, 0.6515], ["O", 0.7425, 0.5415, 0.9091], ["O", 0.4584, 0.8857, 0.8536], ["O", 0.1586, 0.0096, 0.682], ["O", 0.16, 0.3399, 0.6348], ["In", 0.2034, 0.3732, 0.7141], ["O", 0.6694, 0.8324, 0.9623], ["O", 0.9135, 0.6102, 0.8591], ["O", 0.4877, 0.5183, 0.6336], ["Ti", 0.7846, 0.4786, 0.6566], ["In", 0.8525, 0.7444, 0.8844], ["O", 0.0049, 0.0126, 0.6339], ["In", 0.3718, 0.2879, 0.8774], ["O", 0.6898, 0.505, 0.6884], ["O", 0.755, 0.8416, 0.9046], ["O", 0.5144, 0.6612, 0.6843], ["O", 0.6871, 0.0945, 0.7895], ["O", 0.3182, 0.8849, 0.6935], ["In", 0.5778, 0.7981, 0.8766], ["O", 0.3179, 0.1685, 0.6324], ["O", 0.6982, 0.8625, 0.7401], ["Ti", 0.4993, 0.1658, 0.937], ["O", 0.8974, 0.624, 0.7998], ["In", 0.9715, 0.3344, 0.9355], ["O", 0.6931, 0.8482, 0.6341], ["O", 0.2212, 0.2928, 0.8484], ["O", 0.4356, 0.6286, 0.8504], ["O", 0.8401, 0.1822, 0.634], ["Ti", 0.5906, 0.4744, 0.9328], ["In", 0.8602, 0.0278, 0.7131], ["Ti", 0.6339, 0.9059, 0.7716], ["O", 0.6012, 0.5623, 0.79], ["O", 0.0138, 0.7399, 0.9074], ["O", 0.5184, 0.5794, 0.913], ["O", 0.3334, 0.1511, 0.962], ["In", 0.3394, 0.8396, 0.9359], ["O", 0.1613, 0.811, 0.962], ["In", 0.5255, 0.0526, 0.7109], ["O", 0.4974, 0.5153, 0.7366], ["Ti", 0.8255, 0.9144, 0.8339], ["O", 0.249, 0.4987, 0.7508], ["O", 0.9982, 0.0104, 0.9596], ["Ti", 0.0651, 0.6126, 0.8871], ["Ti", 0.1555, 0.283, 0.8131], ["O", 0.577, 0.2421, 0.7355], ["O", 0.1908, 0.1786, 0.9002], ["O", 0.4939, 0.0215, 0.9612], ["In", 0.1824, 0.1763, 0.9425], ["O", 0.151, 0.6303, 0.8525], ["O", 0.3293, 0.6562, 0.6367], ["Ti", 0.0034, 0.6737, 0.9442], ["O", 0.1822, 0.6583, 0.916], ["O", 0.3309, 0.4369, 0.7997], ["In", 0.1733, 0.6727, 0.6613], ["O", 0.1852, 0.5067, 0.6824], ["Ti", 0.1086, 0.5023, 0.7728], ["In", 0.7889, 0.1655, 0.8268], ["O", 0.8346, 0.651, 0.635], ["O", 0.0281, 0.208, 0.6895], ["O", 0.1325, 0.853, 0.8245], ["O", 0.6728, 0.3507, 0.6334], ["O", 0.8642, 0.6768, 0.9621], ["O", 0.3767, 0.0151, 0.9123], ["O", 0.4814, 0.1715, 0.6835], ["In", 0.8229, 0.9942, 0.9368], ["O", 0.9799, 0.4831, 0.7486], ["O", 0.5309, 0.5427, 0.9638], ["O", 0.9412, 0.4329, 0.8981]]}, "structure_after_r2scan": {"lattice_angstrom": [[9.567, 5.524, 0.0], [-9.567, 5.524, 0.0], [0.0, 0.0, 47.118]], "sites_fractional": [["Ga", 0.9994, 0.501, 0.5964], ["Ga", 0.1672, 0.8307, 0.5967], ["Ga", 0.0007, 0.0018, 0.5946], ["Ga", 0.1665, 0.3343, 0.5956], ["Ga", 0.3334, 0.6634, 0.5976], ["Ga", 0.3309, 0.167, 0.5943], ["Ga", 0.4975, 0.4984, 0.5958], ["Ga", 0.6684, 0.8315, 0.5949], ["Ga", 0.498, 0.9976, 0.5942], ["Ga", 0.6646, 0.3308, 0.5946], ["Ga", 0.8321, 0.6604, 0.5951], ["Ga", 0.8357, 0.1687, 0.5946], ["N", 0.1676, 0.6652, 0.5828], ["N", 0.3313, 0.9984, 0.5818], ["N", 0.1651, 0.1679, 0.5811], ["N", 0.3323, 0.4997, 0.5817], ["N", 0.4995, 0.8297, 0.5825], ["N", 0.4996, 0.3333, 0.5818], ["N", 0.6675, 0.6645, 0.5822], ["N", 0.8332, 0.0004, 0.5813], ["N", 0.6659, 0.1652, 0.5816], ["N", 0.833, 0.497, 0.5815], ["N", 0.9996, 0.8308, 0.5829], ["N", 0.0006, 0.3362, 0.582], ["Ga", 0.1672, 0.6664, 0.5411], ["Ga", 0.3327, 0.9995, 0.5404], ["Ga", 0.1664, 0.1673, 0.5401], ["Ga", 0.333, 0.5003, 0.5407], ["Ga", 0.4994, 0.832, 0.5408], ["Ga", 0.5, 0.3337, 0.5404], ["Ga", 0.6667, 0.6662, 0.5406], ["Ga", 0.8333, 0.0002, 0.5402], ["Ga", 0.6667, 0.1666, 0.5403], ["Ga", 0.8338, 0.4998, 0.5403], ["Ga", 0.0003, 0.833, 0.5409], ["Ga", 0.0005, 0.3343, 0.5406], ["N", 0.0, 0.5, 0.5268], ["N", 0.1667, 0.8333, 0.5268], ["N", 0.0, 0.0, 0.5268], ["N", 0.1667, 0.3333, 0.5268], ["N", 0.3333, 0.6667, 0.5268], ["N", 0.3333, 0.1667, 0.5268], ["N", 0.5, 0.5, 0.5268], ["N", 0.6667, 0.8333, 0.5268], ["N", 0.5, 0.0, 0.5268], ["N", 0.6667, 0.3333, 0.5268], ["N", 0.8333, 0.6667, 0.5268], ["N", 0.8333, 0.1667, 0.5268], ["Ga", 0.0, 0.5, 0.4852], ["Ga", 0.1667, 0.8333, 0.4852], ["Ga", 0.0, 0.0, 0.4852], ["Ga", 0.1667, 0.3333, 0.4852], ["Ga", 0.3333, 0.6667, 0.4852], ["Ga", 0.3333, 0.1667, 0.4852], ["Ga", 0.5, 0.5, 0.4852], ["Ga", 0.6667, 0.8333, 0.4852], ["Ga", 0.5, 0.0, 0.4852], ["Ga", 0.6667, 0.3333, 0.4852], ["Ga", 0.8333, 0.6667, 0.4852], ["Ga", 0.8333, 0.1667, 0.4852], ["N", 0.1667, 0.6667, 0.4716], ["N", 0.3333, 1.0, 0.4716], ["N", 0.1667, 0.1667, 0.4716], ["N", 0.3333, 0.5, 0.4716], ["N", 0.5, 0.8333, 0.4716], ["N", 0.5, 0.3333, 0.4716], ["N", 0.6667, 0.6667, 0.4716], ["N", 0.8333, 1.0, 0.4716], ["N", 0.6667, 0.1667, 0.4716], ["N", 0.8333, 0.5, 0.4716], ["N", 0.0, 0.8333, 0.4716], ["N", 1.0, 0.3333, 0.4716], ["Ga", 0.1667, 0.6667, 0.4301], ["Ga", 0.3333, 1.0, 0.4301], ["Ga", 0.1667, 0.1667, 0.4301], ["Ga", 0.3333, 0.5, 0.4301], ["Ga", 0.5, 0.8333, 0.4301], ["Ga", 0.5, 0.3333, 0.4301], ["Ga", 0.6667, 0.6667, 0.4301], ["Ga", 0.8333, 1.0, 0.4301], ["Ga", 0.6667, 0.1667, 0.4301], ["Ga", 0.8333, 0.5, 0.4301], ["Ga", 0.0, 0.8333, 0.4301], ["Ga", 1.0, 0.3333, 0.4301], ["N", 0.0, 0.5, 0.4165], ["N", 0.1667, 0.8333, 0.4165], ["N", 0.0, 0.0, 0.4165], ["N", 0.1667, 0.3333, 0.4165], ["N", 0.3333, 0.6667, 0.4165], ["N", 0.3333, 0.1667, 0.4165], ["N", 0.5, 0.5, 0.4165], ["N", 0.6667, 0.8333, 0.4165], ["N", 0.5, 0.0, 0.4165], ["N", 0.6667, 0.3333, 0.4165], ["N", 0.8333, 0.6667, 0.4165], ["N", 0.8333, 0.1667, 0.4165], ["Ga", 0.0, 0.5, 0.375], ["Ga", 0.1667, 0.8333, 0.375], ["Ga", 0.0, 0.0, 0.375], ["Ga", 0.1667, 0.3333, 0.375], ["Ga", 0.3333, 0.6667, 0.375], ["Ga", 0.3333, 0.1667, 0.375], ["Ga", 0.5, 0.5, 0.375], ["Ga", 0.6667, 0.8333, 0.375], ["Ga", 0.5, 0.0, 0.375], ["Ga", 0.6667, 0.3333, 0.375], ["Ga", 0.8333, 0.6667, 0.375], ["Ga", 0.8333, 0.1667, 0.375], ["N", 0.1667, 0.6667, 0.3614], ["N", 0.3333, 1.0, 0.3614], ["N", 0.1667, 0.1667, 0.3614], ["N", 0.3333, 0.5, 0.3614], ["N", 0.5, 0.8333, 0.3614], ["N", 0.5, 0.3333, 0.3614], ["N", 0.6667, 0.6667, 0.3614], ["N", 0.8333, 1.0, 0.3614], ["N", 0.6667, 0.1667, 0.3614], ["N", 0.8333, 0.5, 0.3614], ["N", 0.0, 0.8333, 0.3614], ["N", 1.0, 0.3333, 0.3614], ["H", 0.3333, 1.0, 0.3398], ["H", 0.1667, 0.1667, 0.3398], ["H", 0.3333, 0.5, 0.3398], ["H", 0.5, 0.8333, 0.3398], ["H", 0.6667, 0.6667, 0.3398], ["H", 0.6667, 0.1667, 0.3398], ["H", 0.8333, 0.5, 0.3398], ["H", 0.0, 0.8333, 0.3398], ["H", 1.0, 0.3333, 0.3398], ["Ga", 0.9976, 0.499, 0.0004], ["Ga", 0.1672, 0.8337, 0.0009], ["Ga", 0.0008, 0.0012, 0.9993], ["Ga", 0.1652, 0.3338, 0.9981], ["Ga", 0.334, 0.6673, 0.0011], ["Ga", 0.3323, 0.1652, 0.0], ["Ga", 0.5002, 0.5008, 0.0017], ["Ga", 0.6679, 0.8345, 0.0025], ["Ga", 0.5005, 0.003, 1.0], ["Ga", 0.6628, 0.3357, 0.9976], ["Ga", 0.8339, 0.6684, 0.0007], ["Ga", 0.8307, 0.1667, 0.9994], ["N", 0.166, 0.6651, 0.0138], ["N", 0.3325, 0.9989, 0.0141], ["N", 0.1666, 0.1687, 0.013], ["N", 0.3313, 0.4989, 0.0134], ["N", 0.5009, 0.8366, 0.014], ["N", 0.4983, 0.3332, 0.0137], ["N", 0.6685, 0.6678, 0.0146], ["N", 0.8346, 0.0021, 0.0137], ["N", 0.666, 0.1712, 0.0128], ["N", 0.8302, 0.4986, 0.0132], ["N", 0.0011, 0.8353, 0.0137], ["N", 0.9993, 0.3335, 0.013], ["Ga", 0.1664, 0.6663, 0.0552], ["Ga", 0.3333, 0.9999, 0.0552], ["Ga", 0.1668, 0.1673, 0.0545], ["Ga", 0.3323, 0.4991, 0.0549], ["Ga", 0.5, 0.8343, 0.0553], ["Ga", 0.5001, 0.3329, 0.0549], ["Ga", 0.6673, 0.6667, 0.0557], ["Ga", 0.8342, 0.0009, 0.055], ["Ga", 0.6667, 0.1679, 0.0544], ["Ga", 0.8322, 0.499, 0.0547], ["Ga", 0.0002, 0.834, 0.055], ["Ga", 0.0003, 0.3333, 0.0546], ["N", 0.0, 0.5, 0.0687], ["N", 0.1667, 0.8333, 0.0687], ["N", 0.0, 0.0, 0.0687], ["N", 0.1667, 0.3333, 0.0687], ["N", 0.3333, 0.6667, 0.0687], ["N", 0.3333, 0.1667, 0.0687], ["N", 0.5, 0.5, 0.0687], ["N", 0.6667, 0.8333, 0.0687], ["N", 0.5, 0.0, 0.0687], ["N", 0.6667, 0.3333, 0.0687], ["N", 0.8333, 0.6667, 0.0687], ["N", 0.8333, 0.1667, 0.0687], ["Ga", 0.0, 0.5, 0.1102], ["Ga", 0.1667, 0.8333, 0.1102], ["Ga", 0.0, 0.0, 0.1102], ["Ga", 0.1667, 0.3333, 0.1102], ["Ga", 0.3333, 0.6667, 0.1102], ["Ga", 0.3333, 0.1667, 0.1102], ["Ga", 0.5, 0.5, 0.1102], ["Ga", 0.6667, 0.8333, 0.1102], ["Ga", 0.5, 0.0, 0.1102], ["Ga", 0.6667, 0.3333, 0.1102], ["Ga", 0.8333, 0.6667, 0.1102], ["Ga", 0.8333, 0.1667, 0.1102], ["N", 0.1667, 0.6667, 0.1238], ["N", 0.3333, 1.0, 0.1238], ["N", 0.1667, 0.1667, 0.1238], ["N", 0.3333, 0.5, 0.1238], ["N", 0.5, 0.8333, 0.1238], ["N", 0.5, 0.3333, 0.1238], ["N", 0.6667, 0.6667, 0.1238], ["N", 0.8333, 1.0, 0.1238], ["N", 0.6667, 0.1667, 0.1238], ["N", 0.8333, 0.5, 0.1238], ["N", 0.0, 0.8333, 0.1238], ["N", 1.0, 0.3333, 0.1238], ["Ga", 0.1667, 0.6667, 0.1654], ["Ga", 0.3333, 1.0, 0.1654], ["Ga", 0.1667, 0.1667, 0.1654], ["Ga", 0.3333, 0.5, 0.1654], ["Ga", 0.5, 0.8333, 0.1654], ["Ga", 0.5, 0.3333, 0.1654], ["Ga", 0.6667, 0.6667, 0.1654], ["Ga", 0.8333, 1.0, 0.1654], ["Ga", 0.6667, 0.1667, 0.1654], ["Ga", 0.8333, 0.5, 0.1654], ["Ga", 0.0, 0.8333, 0.1654], ["Ga", 1.0, 0.3333, 0.1654], ["N", 0.0, 0.5, 0.1789], ["N", 0.1667, 0.8333, 0.1789], ["N", 0.0, 0.0, 0.1789], ["N", 0.1667, 0.3333, 0.1789], ["N", 0.3333, 0.6667, 0.1789], ["N", 0.3333, 0.1667, 0.1789], ["N", 0.5, 0.5, 0.1789], ["N", 0.6667, 0.8333, 0.1789], ["N", 0.5, 0.0, 0.1789], ["N", 0.6667, 0.3333, 0.1789], ["N", 0.8333, 0.6667, 0.1789], ["N", 0.8333, 0.1667, 0.1789], ["Ga", 0.0, 0.5, 0.2205], ["Ga", 0.1667, 0.8333, 0.2205], ["Ga", 0.0, 0.0, 0.2205], ["Ga", 0.1667, 0.3333, 0.2205], ["Ga", 0.3333, 0.6667, 0.2205], ["Ga", 0.3333, 0.1667, 0.2205], ["Ga", 0.5, 0.5, 0.2205], ["Ga", 0.6667, 0.8333, 0.2205], ["Ga", 0.5, 0.0, 0.2205], ["Ga", 0.6667, 0.3333, 0.2205], ["Ga", 0.8333, 0.6667, 0.2205], ["Ga", 0.8333, 0.1667, 0.2205], ["N", 0.1667, 0.6667, 0.2341], ["N", 0.3333, 1.0, 0.2341], ["N", 0.1667, 0.1667, 0.2341], ["N", 0.3333, 0.5, 0.2341], ["N", 0.5, 0.8333, 0.2341], ["N", 0.5, 0.3333, 0.2341], ["N", 0.6667, 0.6667, 0.2341], ["N", 0.8333, 1.0, 0.2341], ["N", 0.6667, 0.1667, 0.2341], ["N", 0.8333, 0.5, 0.2341], ["N", 0.0, 0.8333, 0.2341], ["N", 1.0, 0.3333, 0.2341], ["H", 0.3333, 1.0, 0.2557], ["H", 0.1667, 0.1667, 0.2557], ["H", 0.3333, 0.5, 0.2557], ["H", 0.5, 0.8333, 0.2557], ["H", 0.6667, 0.6667, 0.2557], ["H", 0.6667, 0.1667, 0.2557], ["H", 0.8333, 0.5, 0.2557], ["H", 0.0, 0.8333, 0.2557], ["H", 1.0, 0.3333, 0.2557], ["O", 0.1845, 0.8257, 0.6359], ["O", 0.8395, 0.8325, 0.6954], ["O", 0.4512, 0.3039, 0.9185], ["O", 0.4692, 0.7098, 0.7831], ["O", 0.7052, 0.34, 0.7862], ["Ti", 0.1437, 0.083, 0.7531], ["O", 0.0137, 0.2924, 0.7941], ["In", 0.551, 0.0422, 0.8677], ["O", 0.5306, 0.9703, 0.7519], ["O", 0.687, 0.0309, 0.6941], ["O", 0.6801, 0.6843, 0.8517], ["O", 0.6121, 0.1834, 0.9037], ["In", 0.3309, 0.6675, 0.8274], ["Ti", 0.515, 0.6893, 0.9437], ["O", 0.3311, 0.3516, 0.6827], ["O", 0.9885, 0.5003, 0.9604], ["O", 0.4234, 0.1078, 0.7871], ["In", 0.479, 0.3181, 0.7095], ["O", 0.1441, 0.6008, 0.7991], ["O", 0.7738, 0.5787, 0.7449], ["O", 0.4975, 0.9952, 0.6335], ["O", 0.5114, 0.8178, 0.9159], ["Ti", 0.727, 0.5094, 0.7815], ["O", 0.6276, 0.338, 0.9584], ["O", 0.9599, 0.1616, 0.9129], ["O", 0.1339, 0.92, 0.7406], ["O", 0.3753, 0.0449, 0.8543], ["O", 0.1529, 0.328, 0.9585], ["O", 0.7277, 0.2191, 0.8499], ["O", 0.3632, 0.6821, 0.9622], ["In", 0.6631, 0.6616, 0.7147], ["In", 0.2769, 0.0483, 0.8182], ["In", 0.7455, 0.373, 0.8788], ["O", 0.9606, 0.8939, 0.8499], ["In", 0.8678, 0.4976, 0.7187], ["O", 0.9874, 0.5053, 0.6364], ["O", 0.2816, 0.2298, 0.7345], ["In", 0.1643, 0.1693, 0.6579], ["Ti", 0.5853, 0.1561, 0.7721], ["O", 0.9993, 0.1007, 0.7435], ["Ti", 0.0368, 0.662, 0.8241], ["O", 0.1518, 0.1133, 0.7928], ["In", 0.9911, 0.3335, 0.6597], ["O", 0.8248, 0.16, 0.9606], ["In", 0.977, 0.0625, 0.8768], ["O", 0.7762, 0.9882, 0.8483], ["In", 0.854, 0.8241, 0.6529], ["O", 0.5603, 0.3575, 0.8617], ["O", 0.7576, 0.8685, 0.7954], ["Ti", 0.4216, 0.5314, 0.7712], ["In", 0.3396, 0.0126, 0.6551], ["O", 0.0341, 0.2117, 0.8434], ["Ti", 0.3838, 0.5326, 0.6606], ["O", 0.8507, 0.3819, 0.6825], ["In", 0.5009, 0.4687, 0.8374], ["Ti", 0.14, 0.8616, 0.7048], ["O", 0.0191, 0.6774, 0.6937], ["In", 0.6681, 0.0035, 0.6516], ["O", 0.7385, 0.5216, 0.9083], ["O", 0.4855, 0.8432, 0.8516], ["O", 0.1482, 0.9924, 0.6815], ["O", 0.1576, 0.3315, 0.6348], ["In", 0.1911, 0.3516, 0.7136], ["O", 0.6699, 0.8269, 0.9627], ["O", 0.9147, 0.5926, 0.8592], ["O", 0.4833, 0.5073, 0.634], ["Ti", 0.7848, 0.4729, 0.6574], ["In", 0.8467, 0.7163, 0.8836], ["O", 0.0004, 0.0036, 0.6337], ["In", 0.3692, 0.1938, 0.8794], ["O", 0.6846, 0.4909, 0.69], ["O", 0.8077, 0.8721, 0.9002], ["O", 0.5083, 0.6446, 0.6854], ["O", 0.6928, 0.074, 0.7898], ["O", 0.3053, 0.8645, 0.6937], ["In", 0.5473, 0.7312, 0.8792], ["O", 0.3152, 0.1589, 0.6327], ["O", 0.6909, 0.8483, 0.7397], ["Ti", 0.4863, 0.1506, 0.9365], ["O", 0.8747, 0.6163, 0.8031], ["In", 0.9793, 0.3306, 0.9365], ["O", 0.689, 0.8428, 0.6344], ["O", 0.3008, 0.2508, 0.8372], ["O", 0.3952, 0.5616, 0.8541], ["O", 0.8363, 0.175, 0.6339], ["Ti", 0.5919, 0.4621, 0.9329], ["In", 0.8501, 0.0136, 0.7127], ["Ti", 0.6291, 0.8886, 0.7718], ["O", 0.5601, 0.5067, 0.7942], ["O", 0.014, 0.7237, 0.9075], ["O", 0.5455, 0.5979, 0.9133], ["O", 0.3284, 0.15, 0.9613], ["In", 0.3389, 0.8356, 0.9342], ["O", 0.1575, 0.8015, 0.9617], ["In", 0.5137, 0.0337, 0.7122], ["O", 0.4955, 0.5029, 0.7386], ["Ti", 0.7962, 0.8523, 0.8319], ["O", 0.2405, 0.4703, 0.7502], ["O", 0.0005, 0.0048, 0.9602], ["Ti", 0.0695, 0.6021, 0.887], ["Ti", 0.1652, 0.2619, 0.8156], ["O", 0.5842, 0.2315, 0.7361], ["O", 0.1739, 0.1275, 0.8958], ["O", 0.4901, 0.0143, 0.9609], ["In", 0.1744, 0.1667, 0.9384], ["O", 0.1582, 0.6346, 0.8522], ["O", 0.3266, 0.6472, 0.6371], ["Ti", 0.9973, 0.6647, 0.9447], ["O", 0.1987, 0.6528, 0.9134], ["O", 0.2898, 0.4419, 0.8016], ["In", 0.1706, 0.663, 0.6621], ["O", 0.1814, 0.4942, 0.6824], ["Ti", 0.0938, 0.4551, 0.7737], ["In", 0.8393, 0.1721, 0.822], ["O", 0.8305, 0.6434, 0.6354], ["O", 0.0188, 0.1925, 0.6883], ["O", 0.1412, 0.8373, 0.818], ["O", 0.6747, 0.3461, 0.6339], ["O", 0.8548, 0.6667, 0.9616], ["O", 0.3558, 0.0137, 0.9141], ["O", 0.4669, 0.1523, 0.6856], ["In", 0.826, 0.9886, 0.9382], ["O", 0.9756, 0.4497, 0.7481], ["O", 0.5204, 0.5326, 0.9631], ["O", 0.9442, 0.4241, 0.8998]]}, "definitions": "The barrier for holes is the channel's valence edge less the insulator's, and that for electrons is the insulator's conduction edge less the channel's. By our own rule, the glass's valence edge passes over one filled level for every 20 anions, which in oxides usually puts it 0.2 to 0.7 eV under the highest, and with nitrogen can put it further. Its conduction edge passes over up to as many empty levels that are spread over fewer than ten atoms.", "run_times": ["r²SCAN and HSE06 on the channel's crystal (4 atoms): 11 s on 16 vCPUs (Intel Xeon).", "melt, quench and vibrations of the glass with PET-MAD, 6 runs (108 atoms): 738 to 2,748 s each on 4 vCPUs (AMD EPYC, Intel Xeon).", "r²SCAN relaxation of the glass in the DFT code, 6 runs (108 atoms): 266 to 1,177 s each on 16 vCPUs (Intel Xeon).", "levels of the glass in the DFT code, once with HSE06 and twice with dielectric-dependent PBE0, 6 runs (108 atoms): 435 to 688 s each on 16 vCPUs (Intel Xeon).", "melt and quench of the insulator on the channel with PET-MAD, 10 runs (293 atoms): 1,231 to 5,311 s each on 16 vCPUs (AMD EPYC).", "r²SCAN relaxation of the stack in the DFT code, 10 runs (383 atoms): 418 to 805 s each on 16 vCPUs (Intel Xeon)."]}